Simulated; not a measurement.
{"formula": "SrMoO4", "space_group": "I4_1/a", "property": "point defect", "of": {"defect": "interstitial Mo"}, "method": {"name": "r²SCAN supercell at one k-point, searched from several starting structures in PBEsol, relaxed in VASP, given its energies by single points in our DFT code, corrected for its size, and set against HSE06's band edges", "program": "VASP 6.6.1 for the supercells' structures, with our DFT code for their energies, our DFT code for the band edges and the permittivity, and pydefect 0.10.1 for the correction", "known_error": "This sort of defect wasn't checked systematically, but donors' levels deeper than 0.1 eV were 0.4 eV from measured ones on average, and anion vacancies' 0.6 eV; formation energies were 0.5 eV off for Schottky and Frenkel pairs, nearly all in halides, and a like calculation of neutral oxygen vacancies was 0.8 eV off. All those tests but the oxygen vacancies' had VASP's energies for the supercells, and not our DFT code's. The cells weren't relaxed again in our DFT code, which would usually change the energies only slightly. A capture's relaxation and emission peak are more sensitive to that."}, "notes": ["Charges from +6 to 0 were calculated, in a supercell of 60 atoms whose images lie 10.4 Å apart. There, at one mean-value k-point, away from Γ, VASP relaxed 15 defect structures with PBEsol, and then, with r²SCAN, the best at each charge that the defect held. A relaxation stops, often at its first step in the second functional, once it is predicted to gain under 4 meV more in the first or 8 meV in the second, and that gain is counted. One that runs out of steps may have up to 50 meV left. The size correction (after Kumagai and Oba) uses a static permittivity of 7.9 to 9.9 by axis.", "The remaining notes are on the crystal's structure and ground state.", "In a wide-gap oxide of Ti, V, Nb, Ta, Mo or W, the gap in r²SCAN is typically 0 to 15% below the measured edge of absorption, by our tests."], "caution": "Some of these results are doubtful; see the notes after them.", "structure": {"origin_choice": 2, "cell": {"a": 5.411, "c": 11.984}, "sites": [["Sr", "4a", 0, 0.25, 0.125], ["Mo", "4b", 0, 0.25, 0.625], ["O", "16f", 0.1379, 0.0137, 0.7065]], "relaxed_in": "r²SCAN", "starting_structure": "a measured one from the Crystallography Open Database"}, "values": {"host_band_gap_eV": 5.25, "stable_charges": [4, 3, 2, 1, 0], "further_charges_may_be_stable": true, "transition_levels": [{"charges": "+4/+3", "above_valence_band_eV": 1.17, "below_conduction_band_eV": 4.08}, {"charges": "+3/+2", "above_valence_band_eV": 2.17, "below_conduction_band_eV": 3.08}, {"charges": "+2/+1", "above_valence_band_eV": 3.04, "below_conduction_band_eV": 2.21}, {"charges": "+1/0", "above_valence_band_eV": 3.88, "below_conduction_band_eV": 1.37}], "formation_energy_with_fermi_level_at_valence_band_top_eV": {"+4": null, "+3": -6.22, "+2": -4.05, "+1": -1.02, "0": 2.86}, "formation_energy_with_fermi_level_in_mid_gap_eV": 1.19, "growth_for_these_energies": {"favours_the_defect": "most", "chemical_potentials_from_elements_at_0_K_eV": {"Mo": 0.0}, "in_equilibrium_with": ["elemental Mo"]}, "opposite_growth": {"chemical_potentials_from_elements_at_0_K_eV": {"Mo": -7.28}, "in_equilibrium_with": ["O₂ gas at 1000 K and 1 bar", "solid Sr₃MoO₆ (structure by analogy)"], "adds_to_formation_energy_eV": 7.28}, "unpaired_electrons": {"+4": 0, "+3": 1, "+2": 0, "+1": 1, "0": 0}, "capture_of_a_carrier": {"charge_before": 1, "captures": "hole", "zero_phonon_line_eV": 3.04, "relaxation_energy_eV": 0.86, "mean_phonon_energy_meV": 57, "huang_rhys_factor": 15.1, "classical_barrier_to_nonradiative_capture_eV": 1.36, "emission_peak_if_radiative_eV": 2.17, "emission_width_at_300_K_eV": 0.58}}, "ground_state": {"method": "r²SCAN", "program": "our DFT code", "energy_above_hull_meV_per_atom": 0, "magnetic_order": "none"}, "notes_on_the_results": {"notes": ["Aligned by the mean electrostatic potential, HSE06's valence-band top lies 0.71 eV below r²SCAN's, and its conduction-band bottom 0.38 eV above r²SCAN's, whose gap is 4.15 eV with the supercell's settings. Unless it is said below, a deep level stays put while those edges move, so its depth changes by that edge's shift.", "The formation energies and levels are from single points in our DFT code with r²SCAN, at the same k-point, on the structures that VASP relaxed: the perfect cell's and the defect's at charges of +6, +5, +4, +3, +2, +1 and 0. The elements' energies are our DFT code's too, as the chemical potentials are. The structures, the spins, the orbitals that decide which states count and the relaxation that follows a capture are VASP's. So are r²SCAN's own gap and band edges above, and the energy by which the perfect crystal traps a carrier, which therefore compares only roughly with the energies here.", "At a charge of +4, it has 6 O at 1.96 to 2.04 Å. At a charge of +3, with one unpaired electron and 73% of the atoms' spin on one Mo, it has 6 O at 1.92 to 2.14 Å. At a charge of +2, it has 6 O at 1.93 to 2.32 Å. At a charge of +6, it has 6 O at 1.83 to 1.97 Å, and 5 O atoms have moved 0.6 to 0.8 Å off their sites. At a charge of +1, with one unpaired electron and 72% of the atoms' spin on one Mo, it has 6 O at 2.03 to 2.23 Å.", "At a charge of +1 the defect can capture a hole from the valence-band top, which frees 3.04 eV. The atoms then move, by 3.5 amu^½ Å in mass-weighted distance, and give 0.86 eV to phonons, so the emission peaks at 2.17 eV. Of that relaxation, 0.33 eV is the correction for the cell's size, mostly for the ions' polarisation beyond it. The motion and its forces are only those within the cell. By the forces that set off that motion, the phonons' mean energy is 57 meV, and so the Huang–Rhys factor is 15. That makes the band 0.52 eV wide at half its height in the cold, and 0.58 eV at 300 K. The two states' parabolas cross 1.4 eV up, which is the classical barrier to capture without light. Any error in HSE06's gap passes into these energies. Stiff modes rule the phonons' mean energy, so the Huang–Rhys factor is a lower bound. The hole is taken from its band's edge, though by this method it first traps itself in this crystal, by 0.53 eV, which would lower the zero-phonon line by as much. In our tests in GaN, this method's emission peaks were 0.15 to 0.9 eV too low.", "Where Mo has a partly filled d or f shell, its levels are less sure, since r²SCAN misplaces such a shell. No run was made at a negative charge, since the search stops where PBEsol shows no level of the defect's own for more electrons, so such a state isn't ruled out. At a charge of +6 the correction for the cell's size is 9.2 eV. It takes the charge as a point, and hasn't been tested here at so high a charge, so what rests on that state is less sure than usual.", "At a charge of +6, but for the move of the valence-band top to HSE06's, holes are bound hardly more deeply than in the perfect crystal, if at all, and may lie on the host. So that charge isn't counted. Whether a charge more positive than +4 is stable isn't known, since that turns on an energy that this method can't give.", "O₂ is taken as no richer than at 1000 K and 1 bar, and all else is at 0 K. With the Fermi level near enough to the valence-band top its energy is below zero, so it would form until it had pushed the Fermi level back.", "The size correction reaches 4.6 eV, so the energy at a charge of +4 and +3 is less sure. Its structure at a charge of 0 isn't described here, and may differ by bonds that are broken or made. Each charge's spin was chosen in PBEsol, at a k-point that splits degenerate levels, so a higher one may be the true one. Only its likeliest places were calculated, so a lower one may have been missed. Only the nearest neighbours are listed, so longer bonds may be left out. In such a compound of Mo, HSE06's gap may be too wide as well as too narrow, and the levels' depths err with it. The edges' error also passes into the formation energies of charged states, and of those with a shallow or localised carrier.", "At one or more charges, the potentials at the distant atoms, on which the correction for the supercell's size is aligned, disagree among themselves. So that correction is unusually uncertain there, and the values that it's likeliest to spoil aren't given.", "The remaining notes are on the crystal's structure and ground state.", "Learned potentials relaxed some other structures of this formula and put them higher, and DFT didn't calculate them, so one may still be lower."]}, "run_times": {"this_property": ["Our DFT code, r²SCAN single point, 9 runs: from 3 s (12 atoms, 75 k-points) to 86 s (61 atoms, 1 k-point, spin-polarised, charged cell) on 4 vCPUs, summing to 7.5 min.", "Our DFT code, HSE06 single point with band energies (12 atoms, 32 k-points, bands at 1 k-point): 15 s on 16 vCPUs (AMD EPYC).", "Our DFT code, r²SCAN single point with band energies (12 atoms, 128 k-points, bands at 4 k-points): 11 s on 4 vCPUs (AMD EPYC).", "Our DFT code, r²SCAN DFPT Γ-point phonons, permittivity and Born charges with their ground state (12 atoms, 75 k-points, 75-point k-mesh for the density and further k-points of its own for the field's response): 11 s on 16 vCPUs (AMD EPYC).", "pydefect, finite-size charge corrections, 20 runs: 2 to 3 s each on 4 vCPUs (Intel Xeon), summing to 43 s.", "Its runs, timed or not, include those on the perfect crystal, and any on an element, but not those behind its hull of competing phases."]}}